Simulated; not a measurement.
{"formula": "Rb2NiFeS4", "space_group": "Fddd", "property": "magnetic ordering temperature, exchange couplings and magnons", "method": {"name": "r²SCAN linear response, with a classical Monte Carlo", "program": "The DFT code and UppASD 6.0.2"}, "notes": ["The spins are turned slightly, with all the electrons free to relax, and the energy is mapped on E = −Σ J e·e over pairs of unit vectors, so a positive J favours parallel spins.", "The Curie–Weiss temperature is much rougher than an ordering temperature, and can have the wrong sign where couplings compete.", "A coupling's neighbours are the number of such pairs that an atom of its first site has, on average.", "The remaining notes are on the crystal's structure and ground state.", "r²SCAN's large moments can open a gap in a chalcogenide or pnictide of Fe, Co or Ni that is really a metal, as FeSe is, though a real gap may also be over twice as wide.", "r²SCAN+rVV10 can choose the wrong magnetic order, or give one to a crystal that really has none."], "caution": "Some of these results are doubtful; see the notes after them.", "structure": {"origin_choice": 2, "cell": {"a": 5.457, "b": 12.971, "c": 23.032}, "sites": [["Rb", "16g", 0.125, 0.125, 0.4464], ["Ni", "8a", 0.125, 0.125, 0.125], ["Fe", "8b", 0.125, 0.125, 0.625], ["S", "32h", 0.1264, 0.2811, 0.928]], "relaxed_in": "r²SCAN+rVV10", "starting_structure": "a calculated one from the Alexandria database"}, "values": {"curie_temperature_K": 308, "mean_field_temperature_K": 1120, "curie_weiss_temperature_K": -572, "model_keeps_the_order": true, "magnon_bandwidth_meV": 302, "spin_wave_stiffness_meV_Å2": 466, "exchange_stiffness_pJ_per_m": 1.8, "mean_spins_with_what_they_induce_μB": {"Ni": 1.72, "Fe": 3.72}, "chief_couplings": [{"pair": "Ni–Fe", "distance_Å": 2.73, "neighbours": 2, "spins": "opposed", "J_meV": -126.5}, {"pair": "Ni–Fe", "distance_Å": 6.49, "neighbours": 2, "spins": "opposed", "J_meV": -2.0}, {"pair": "Fe–Fe", "distance_Å": 5.46, "neighbours": 2, "spins": "parallel", "J_meV": 27.1}, {"pair": "Fe–Fe", "distance_Å": 7.77, "neighbours": 4, "spins": "parallel", "J_meV": 0.5}]}, "ground_state": {"method": "r²SCAN+rVV10", "program": "dft", "energy_above_hull_meV_per_atom": 54, "magnetic_order": "ferrimagnetic"}, "notes_on_the_results": {"notes": ["In this calculation it is an insulator, with a gap of 0.30 eV. That is judged on a k-mesh, between whose points so narrow a gap may close.", "All of one atom's couplings add up to: Ni +261, Fe +317 meV. In such a sum each counts as positive where it favours this order. The model fades them out between 7 and 14 Å, and each sum is of the faded ones, though the chief couplings are given whole. In the model, parallel spins lie 258 meV per spin above this order, with the structure held.", "In the model this order is stable against every small turn, so no spiral, canting or other order lies lower.", "In one direction its order has next to no stiffness, since its layers or chains are hardly coupled or since couplings cancel, and a lone layer or chain of such spins never quite orders. So the Monte Carlo's figure is only an estimate: the temperature at which the order spreads across the finite sample that was simulated, or across one of its layers. Whether and where the real crystal orders would depend on its anisotropy and on quantum fluctuations, which are left out. In a ferrimagnet the Curie–Weiss temperature describes only the susceptibility far above the transition, and says little about the transition itself.", "The magnons are from linear spin-wave theory without anisotropy. Their stiffness is the geometric mean of three principal values that run from 130 to 2600 meV Å².", "The response is on a k-mesh of 96 points, with a smearing of 0.05 eV.", "With the same couplings, quantum spins that all had one S would have mean-field and Curie–Weiss temperatures (S + 1)/S times as large as these classical ones. But the model's moments differ in size, and if the real spins do too, no such factor holds.", "For Cr, Mn, Fe and Ni, r²SCAN's couplings are usually too strong (judging by Alaei et al., arXiv:2504.15764). Classical spins order too low, which partly hides that in the temperature."]}, "run_times": {"this_property": ["r²SCAN single point (16 atoms, 48 k-points, spin-polarised, light settings): 19 s on 4 vCPUs (Intel Xeon).", "r²SCAN single point with exchange couplings (16 atoms, 96 k-points, spin-polarised): 4.8 min on 16 vCPUs (Intel Xeon).", "UppASD, classical Heisenberg Monte Carlo temperature scan with the model's ground state and spin waves (4 spins and 240 couplings per cell, supercells of some thousands of spins): 1.9 min on 2 vCPUs (AMD EPYC).", "Together these used 82 vCPU-minutes."]}}